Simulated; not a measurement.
{"formula": "CuGa2SeS3", "space_group": "P1", "property": "orbital make-up of the electronic states", "method": {"name": "r²SCAN, with Löwdin's projections of the states", "program": "our DFT code", "known_error": "In our tests on 61 crystals, our DFT code and VASP agreed within 0.05 eV on a centre and 1 point on a share nine times in ten, but another choice of orbitals often changes a share by 10 to 60% of itself, and typically moves a centre by 0.1 eV, or by 0.3 for an early metal's d and 0.7 for a metal's p."}, "notes": ["Our DFT code projects the states on free atoms' orbitals, made orthogonal by Löwdin's method, and our own script averages over energy, so counts and shares are approximate.", "A shell's centre is the mean energy of the middle 80% of its filled states, over all its element's atoms, and its marks are the means around their 10% and 90% points. Its count includes its share of the bonds, so a formally empty shell has one too.", "Energies are from the Fermi level, and states are counted down to −12 eV, or −17 for Ga 4s, Ga 4p, Se 4p and S 3p. A shell may have gaps between its marks, so its centre is a mean and needn't be a level. Weight in a distant band can pull a mark far out, and the centre too.", "Densities of states are of both spins, and are converged to about 5%, except beside narrow peaks and in dips. Those at the Fermi level are averaged over about 0.1 eV, so beside a steep edge they take in its tail.", "The rest of the states lies in shells that aren't named, such as most elements' outer s, or in no orbital, as between the atoms. Most metals' empty p shells aren't projected on, so their neighbours' counts and shares take in part of that weight.", "These states are calculated without spin–orbit coupling, which would split Se 4p.", "The remaining notes are on the crystal's structure and ground state.", "r²SCAN can give a metal moments that are too large, or that the real one lacks, and can choose the wrong order."], "values": {"filled_shells": {"Cu 3d": {"electrons_per_atom": 9.5, "centre_eV": -2.2, "lower_mark_eV": -3.6, "upper_mark_eV": -0.6}, "Ga 4s": {"electrons_per_atom": 1.0, "centre_eV": -7.63, "lower_mark_eV": -13.6, "upper_mark_eV": -4.1}, "Ga 4p": {"electrons_per_atom": 1.7, "centre_eV": null, "lower_mark_eV": null, "upper_mark_eV": -1.7}, "Se 4p": {"electrons_per_atom": 4.4, "centre_eV": -2.57, "lower_mark_eV": -5.4, "upper_mark_eV": -0.5}, "S 3p": {"electrons_per_atom": 4.6, "centre_eV": -2.87, "lower_mark_eV": -5.8, "upper_mark_eV": -0.6}}, "states_at_the_fermi_level_per_eV_per_atom": 0.49, "mean_states_per_eV_per_atom_in_ranges_from_the_fermi_level": {"−1.5 to 0 eV": 0.74, "−0.3 to 0 eV": 0.59, "0 to 0.3 eV": 0.44, "0 to 1.5 eV": 0.094}, "shares_at_the_fermi_level_percent": {"S 3p": 41, "Cu 3d": 29, "Se 4p": 24, "Ga 4p": 2, "Ga 4s": 1, "the rest": 3}, "states_at_the_fermi_level_per_eV_per_atom_of_its_element": {"Cu 3d": 0.99, "Ga 4s": 0.009, "Ga 4p": 0.036, "Se 4p": 0.81, "S 3p": 0.47}}, "structure": {"cell": {"a": 5.355, "b": 5.391, "c": 6.327, "alpha": 113.67, "beta": 114.67, "gamma": 90.48}, "sites": [["Cu", "1a", 0, 0, 0], ["Ga", "1a", 0.5201, 0.491, 0.0096], ["Ga", "1a", 0.7782, 0.2543, 0.5176], ["Se", "1a", 0.3811, 0.8676, 0.2752], ["S", "1a", 0.1509, 0.1178, 0.7584], ["S", "1a", 0.6437, 0.6211, 0.7576], ["S", "1a", 0.9013, 0.3785, 0.2648]], "relaxed_in": "r²SCAN", "starting_structure": "a calculated one from the Open Quantum Materials Database"}, "ground_state": {"method": "r²SCAN", "program": "our DFT code", "energy_above_hull_meV_per_atom": 83, "magnetic_order": "ferromagnetic"}, "notes_on_the_results": {"notes": ["Part of Ga 4p lies far down, among the s bands, which pull its lower mark down to −13.1 eV, and can pull its centre too, which comes out at −6.17 eV, so neither is given as a value.", "Within 1.5 eV of the Fermi level the density of states, per eV and atom and averaged over about 0.1 eV, is highest (0.92) at −0.35 eV. Within 1.5 eV of the Fermi level it is lowest (0.000) at the upper end of that range."]}, "run_times": {"this_property": ["Our DFT code, r²SCAN single point with density of states (7 atoms, 448 k-points, 2,548-point k-mesh for the density of states, spin-polarised): 3.2 min on 16 vCPUs (AMD EPYC)."]}}